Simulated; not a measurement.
{"formula": "Ba2MgThSe5", "space_group": "Cmc2_1", "property": "Bader charges", "method": {"name": "r²SCAN+rVV10, with Bader's analysis of the density", "program": "our DFT code", "known_error": "In our tests on over 100 crystals, our DFT code's and VASP's mean charges of an element differed by 0.01 e in the median, and by about 0.3 e at most, in perchlorates, where our DFT code's match a calculation with all the electrons."}, "notes": ["Sites are numbered by element in the order of the structure's list, and are given only where an element's atoms differ by 0.05 e or more.", "A Bader charge is not an oxidation state: in a salt it's usually smaller, and in an alloy it also counts how the atoms share the space.", "Our own script averages the atoms' charges, and gives any maximum of the density on a bond between two like atoms of a non-metal or metalloid to those atoms.", "The values leave out spin–orbit coupling.", "The remaining notes are on the crystal's structure and ground state.", "The gap in r²SCAN+rVV10 is typically 20 to 30% too narrow, by our tests."], "caution": "The crystal's structure or ground state is in some doubt; see the notes after the results.", "values": {"mean_charges_e": {"Ba": 1.45, "Mg": 1.65, "Th": 2.23, "Se": -1.36}, "charges_of_unlike_sites_e": {"Se1": -1.45, "Se2": -1.24, "Se3": -1.26, "Se4": -1.39, "Se5": -1.44}, "mean_basin_volumes_Å3": {"Ba": 27.1, "Mg": 6.8, "Th": 22.2, "Se": 37.4}}, "structure": {"cell": {"a": 4.381, "b": 18.403, "c": 13.399}, "sites": [["Ba", "4a", 0, 0.1077, 0], ["Ba", "4a", 0, 0.1266, 0.3884], ["Mg", "4a", 0, 0.4862, 0.2267], ["Th", "4a", 0, 0.2093, 0.6837], ["Se", "4a", 0, 0.0538, 0.6422], ["Se", "4a", 0, 0.2858, 0.0394], ["Se", "4a", 0, 0.3059, 0.3259], ["Se", "4a", 0, 0.3664, 0.69], ["Se", "4a", 0, 0.4978, 0.9129]], "relaxed_in": "r²SCAN+rVV10", "starting_structure": "a calculated one from the Alexandria database"}, "ground_state": {"method": "r²SCAN+rVV10", "program": "our DFT code", "energy_above_hull_meV_per_atom": 20, "magnetic_order": "none"}, "notes_on_the_results": {"notes": ["The remaining notes are on the crystal's structure and ground state.", "The crystal's relaxation moved far from the starting structure."]}, "run_times": {"this_property": ["Our DFT code, r²SCAN+rVV10 single point with Bader charges (18 atoms, 80 k-points): 35 s on 16 vCPUs (Intel Xeon)."]}}